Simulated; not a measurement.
{"formula": "CaZrGe2O7", "space_group": "C2", "property": "refractive index and optical absorption", "method": {"name": "r²SCAN by independent particles, moved to HSE06's gap, without excitons, local fields, phonons or spin–orbit coupling", "program": "dft", "known_error": "In our tests on 54 crystals with direct gaps over 1.2 eV, it missed the refractive index measured below the gap by 3% on average, while Abbe numbers were about a quarter too high, and absorption near the edge was often only half the measured."}, "notes": ["The remaining notes are on the crystal's structure and ground state.", "The gap in r²SCAN is typically 20 to 30% too narrow, by our tests."], "structure": {"cell": {"a": 7.001, "b": 8.818, "c": 4.885, "beta": 101.56}, "sites": [["Ca", "2a", 0, 0, 0], ["Zr", "2a", 0, 0.6059, 0], ["Ge", "4c", 0.22, 0.283, 0.4196], ["O", "2b", 0, 0.2141, 0.5], ["O", "4c", 0.1106, 0.7922, 0.2686], ["O", "4c", 0.1903, 0.452, 0.2293], ["O", "4c", 0.2313, 0.6352, 0.7955]], "relaxed_in": "r²SCAN", "starting_structure": "a calculated one from the Open Quantum Materials Database"}, "values": {"refractive_index_at_long_wavelengths": 1.79, "electronic_permittivity": 3.22, "refractive_index_at_589_nm": 1.82, "refractive_index_at_589_nm_by_polarisation": {"at 14° from c": 1.8, "along b": 1.83, "at 26° from a": 1.83}, "birefringence_at_long_wavelengths": 0.036, "birefringence_at_589_nm": 0.037, "abbe_number": 47, "onset_of_direct_absorption_at_1_per_μm_eV": 6.08, "onset_above_band_gap_eV": 0.07, "onset_of_direct_absorption_at_10_per_μm_eV": 6.77, "direct_absorption_at_589_nm_per_μm": 0, "efficiency_of_an_ideal_solar_cell_0.5_μm_thick_by_direct_absorption_percent": 0.0}, "ground_state": {"method": "r²SCAN", "program": "dft", "energy_above_hull_meV_per_atom": 5, "magnetic_order": "none"}, "notes_on_the_results": {"notes": ["Every transition is moved up by 1.14 eV, which makes the least direct gap 6.00 eV, as in HSE06. That is also its band gap.", "The transition across r²SCAN's least direct gap, at Γ, is allowed: its Kane energy 2|p|²/m is 1.56 eV, as a mean over polarisations.", "Some polarisation reaches 1 per μm at 6.01 eV, and at 6.50 eV all of them do, a spread of 0.48 eV. The first polarisation lies at 36° from a and the last along b, 90° apart.", "Up to 13 eV, the mean ε₂, smoothed, has peaks of 4.5 at 7.9 eV and 3.9 at 11.2 eV.", "The onsets share the error of HSE06's gap. In our tests on crystals other than halides to which it gave 4 to 6 eV, HSE06 missed 14 measured band gaps by 0.4 eV on average, nearly always too narrow, and 28 edges of absorption by as much, either way."]}, "run_times": {"this_property": ["HSE06 single point with band energies (11 atoms, 36 k-points, bands at 6 k-points): 15 s on 16 vCPUs (AMD EPYC).", "r²SCAN single point with independent-particle optics, 2 runs (11 atoms, 120 k-points): 20 s (1 k-point for the optics, 31 empty bands) and 2.6 min (43 empty bands) on 4 vCPUs (AMD EPYC).", "Together these used 16 vCPU-minutes."]}}